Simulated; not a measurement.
{"formula": "Ni14AlAs", "space_group": "P4/mmm", "property": "magnetic ground state among collinear orders", "method": {"name": "r²SCAN", "program": "dft", "known_error": "On metals of V to Ni other than oxides and halides in our tests, it told rightly whether a magnet has a net moment or is an antiferromagnet in 82 of 96, made strong magnets' net moments 14% too large on average, and gave moments to 13 of 22 that have no magnetic order. Its competing phases and elements may have used any of our builds. Put on one zero, their energies agreed within 0.13 meV per atom in nine of ten, but about one magnetic run in fifty ended in another state."}, "notes": ["The moments are spins alone, and a site's is that within a sphere whose radius is about 0.4 of its atom's shortest bond.", "A label such as Ni1 counts that element's sites, in the structure's order.", "Moments that are too large can reverse the polarisation's sign, as they do in iron.", "In our tests r²SCAN made most magnetic metals' net moments too large, a few by over half. A weak moment can be several times too large, and even a large one may not be real."], "caution": "Some of these results are doubtful; see the notes after them.", "values": {"magnetic_order": "ferromagnetic", "kind_of_order_is_decided_in_this_method": false, "net_moment_μB_per_formula_unit": 7.87, "magnetisation_T": 0.53, "site_moments_μB": {"Ni1": 0.85, "Ni2": 0.89, "Ni3": 0.33, "Ni4": 0.78, "Ni5": 0.59, "Al": -0.04}, "spin_polarisation_at_fermi_level_percent": -76, "list_of_orders": [{"order": "parallel spins", "energy_meV_per_magnetic_atom": 0}, {"order": "spins opposed in all of the Ni5–Ni5 pairs at 3.57 Å (0.6 to 0.9 μB on only 6/7 of the Ni)", "energy_meV_per_magnetic_atom": 3.8}, {"order": "no moments", "energy_meV_per_magnetic_atom": 59}]}, "structure": {"cell": {"a": 4.974, "c": 6.997}, "sites": [["Ni", "1a", 0, 0, 0], ["Ni", "1c", 0.5, 0.5, 0], ["Ni", "2e", 0, 0.5, 0.5], ["Ni", "2f", 0, 0.5, 0], ["Ni", "8r", 0.2497, 0.2497, 0.2452], ["Al", "1b", 0, 0, 0.5], ["As", "1d", 0.5, 0.5, 0.5]], "relaxed_in": "r²SCAN", "starting_structure": "a calculated one from the Alexandria database"}, "ground_state": {"method": "r²SCAN", "program": "dft", "energy_above_hull_meV_per_atom": 50}, "notes_on_the_results": {"notes": ["By their coarse meshes of k-points, the list's energies can be several meV off.", "The polarisation is averaged over about 0.1 eV, and is negative since it favours the minority spin.", "The magnetic order is undecided, since the lowest states are too close to rank with confidence. One of them has opposed spins and no net moment, and the values are for another.", "This is the lowest state found from 13 collinear starts. The list's distances and energies, per magnetic atom, are from rougher runs with fewer k-points, on the structure relaxed from parallel spins. With the two compared states relaxed and with the full k-points, the best other state lies 3.9 meV per magnetic atom higher. The atoms that count as magnetic here are 6/7 of the Ni."]}}